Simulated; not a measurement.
{"formula": "Hf2CrB6", "space_group": "P6/mmm", "property": "optical response and colour of a metal", "method": {"name": "r²SCAN", "program": "dft", "known_error": "In our tests on 21 metals, its reflectance near 633 nm missed the measured one by 4 percentage points in the median, but by 19 to 28 in copper, TiN and AuAl₂, and in an earlier test by 38 in VN."}, "notes": ["The spectrum is that of independent particles, without local fields or spin–orbit coupling. The free electrons' damping isn't calculated, but taken as 0.1 eV. The transitions between bands are smeared by 0.1 eV, and their lifetimes, which would smooth peaks and dips, are left out.", "A reflectance is a flat surface's at normal incidence, and the colour is that of its mirror reflection in daylight. They and ε are means over polarisations. The film is free-standing and has that mean ε, and the sunlight is AM1.5G. The sphere is far smaller than the wavelength, and a value for a range is a mean over photon energy.", "These are the figures of the magnetic order that is given, and can change much with that order. The plasma energy and colour can be far off if the moments are false.", "The lowest plasmon is taken as the first energy at which ε₁ rises through zero with an ε₂ under 2, or under 5 if that zero is sharp. The strongest peak of energy loss can lie far higher. Over 8 eV ε₁ often grazes zero, so the plasmon can be many eV wide, and another zero could have counted. Its energy hasn't been tested against measurement.", "The remaining notes are on the crystal's structure and ground state.", "r²SCAN puts the magnetic metals Cr, Fe and Co too low in energy beside many of their compounds, so one that has been made can seem unstable, most of all where that element is among its competing phases.", "r²SCAN can give a metal moments that are too large, or that the real one lacks, and can choose the wrong order."], "values": {"unscreened_plasma_energy_of_free_electrons_eV": 3.41, "least_unscreened_plasma_energy_over_polarisations_eV": 3.35, "polarisation_of_plasmon_and_onset": "none, as they are those of the mean ε", "lowest_plasmon_eV": 22.15, "interband_onset_eV": null, "reflectance_percent": {"450 nm": 46, "550 nm": 44, "633 nm": 45, "650 nm": 46}, "permittivity_at_633_nm": {"ε1": 4.5, "ε2": 15}, "interband_ε2": {"0.5 eV": 55, "0.75 eV": 49, "1 eV": 34, "1.25 eV": 26, "1.5 eV": 19, "2 eV": 15, "3 eV": 14, "5 eV": 9.9}, "colour_CIELAB": {"L*": 73, "a*": 1, "b*": -1, "C*": 1}, "sunlight_absorbed_by_an_opaque_piece_percent": 47, "daylight_through_a_10_nm_film_percent": 29, "width_of_hyperbolic_range_eV": 0.0, "absorption_of_a_small_sphere_in_water_um2_per_um3": {"400 to 700 nm": 13, "700 to 1350 nm": 6.2}, "mean_interband_ε2_from_800_to_2500_nm": 36}, "structure": {"cell": {"a": 5.343, "c": 3.394}, "sites": [["Hf", "2c", "1/3", "2/3", 0], ["Cr", "1a", 0, 0, 0], ["B", "6k", 0.329, 0, 0.5]], "relaxed_in": "r²SCAN", "starting_structure": "a guess, made by putting other elements into a known structure and scaling its cell"}, "ground_state": {"method": "r²SCAN", "program": "dft", "energy_above_hull_meV_per_atom": 57, "magnetic_order": "ferromagnetic"}, "notes_on_the_results": {"notes": ["The free electrons' plasma energy is 3.41 eV (3.4 across c and 3.5 along c). The mean ε₁ first rises through zero at 0.52 eV, but with an ε₂ of 64 that is too damped to count as a plasmon. The lowest zero that is sharp, or has little loss, is the plasmon at 22.15 eV.", "The mean ε₂ of the transitions between bands is already over 1 at 0.3 eV, the lowest energy that is looked at, so no onset is given. A clear window, in which it stays under 1 just above the plasmon, is looked for only where the plasmon lies under 5 eV.", "At 633 nm, depending on the polarisation, it reflects 44% across c and 47% along c, a contrast of 4 points by the unrounded values.", "The absorption of a small sphere of it in water has no strong, clear peak between 0.5 and 5 eV, but rises to 45 μm² per μm³ by 5 eV. The sphere's plasmon needs ε₁ near −3.5 and a small ε₂.", "From 4.33 eV to 6.99 eV, ε₁ is negative for one polarisation and positive for another, and that is the widest of several such stretches. But to count as hyperbolic it has to be larger in size than ε₂ in both, and no such range is 0.05 eV wide. Within that stretch it comes nearest at 5.60 eV, where ε is 2.8 + 8.7i across c and −1.7 + 8.8i along c."]}, "run_times": {"this_property": ["r²SCAN single point with independent-particle optics (9 atoms, 1,215 k-points, 90 bands, k·p interpolation between the k-points, spin-polarised): 1.7 min on 4 vCPUs (AMD EPYC)."]}}